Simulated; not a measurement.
{"property": "capture of carriers at a defect's level", "host": "monoclinic HfO₂", "formula": "HfO2", "space_group": "P2_1/c", "defect": "N on a site of O next to Ti on a site of Hf", "symbol": "N_O–Ti_Hf", "level": "(+1/0)", "lies_on": "site 2 of O's 2 kinds (3 Hf at a mean 2.08 Å in the crystal)", "method": "Every value is calculated by DFT, and not measured, in our plane-wave PAW DFT code. Each is under its method's name: the screened hybrid HSE06; DD-r²SCAN, which is r²SCAN with a share of 1/ε∞ = 0.22 of unscreened exact exchange; the middle-range hybrid HISS; or plain r²SCAN, whose gap is too narrow. The cell has 144 sites, on r²SCAN's lattice, with one mean-value k-point and smooth cutoffs centred on 510 eV (HSE06 and HISS) and 540 eV (DD-r²SCAN and r²SCAN). Each charge's start came from a search of many sites, shapes and spins in r²SCAN and HSE06, on an earlier build. HSE06 relaxed those starts. To find two states that a downhill path joins, one charge's structure is then given the other charge and relaxed. Each method relaxed both states at those spins, and followed each along the line through the minima, with closed shells kept unpolarised. Lower electronic states were searched for at both minima's structures, and not at the other points. The points take a looser SCF tolerance than the default, which moved a test's energy by under 0.2 meV. Where the carrier leaves its orbital on the defect, the difference of the two curves is extended as a straight line. Levels have Kumagai and Oba's correction (Phys. Rev. B 89, 195205), and count from that method's own band edges. The ions beyond the cell are added, as a second vibration that a point charge displaces, to the relaxation energies, Huang–Rhys factors, light, barriers and cross-sections. Cross-sections follow Alkauskas, Yan and Van de Walle (Phys. Rev. B 90, 075202), on each method's anharmonic curves. All take HSE06's electron–phonon coupling with the bands within 26 meV of the edge, uncorrected for the cell's charge, and a point charge's Sommerfeld factor at HSE06's harmonic mean mass. That analysis is by our own code. There is no spin–orbit coupling, dispersion term, vibrational entropy or narrowing of the gap by vibrations.", "lab_check": {"result": "This kind missed most of the marks that were set before it was compared with measurements. Only its levels passed. The figures are HSE06's, mostly for Si, Ge and GaN, and no gate oxide or silicon nitride was checked.", "levels": "Passed in HSE06 and DD-r²SCAN, and missed in the other two. 55 of 57 were found, and missed by 0.13 eV on average (10% of the gap), and by up to 0.67. DD-r²SCAN's missed by 0.13, HISS's by 0.18 and r²SCAN's by 0.28. Differences within a host missed by 0.14 eV, which is 90% of their mean size, though those over 0.2 eV had the right sign in 93% of pairs. The only three in oxides (Ga₂O₃ and ZnO) were all about 0.4 eV too shallow (34 to 71% of their depth). HSE06's gaps of GaN and AlN are 8% too narrow, and the other hybrids' 5 to 16% too wide. Oxides' gaps may be further off.", "relaxation_energies": "Missed. 20 were too large by 0.17 eV on average (53% of the measured mean), as an offset and not a factor, and the other hybrids' were larger still. In GaN about 0.07 eV of that comes from how the measured ones are defined. Changes within a host were good to 28%, and those over 0.1 eV had the right sign in 96% of pairs. Ten phonon energies were 37% too low, largely as they leave out the ions beyond the cell.", "light": "Missed. All 16 energies were too low, by 0.45 eV on average (17%; DD-r²SCAN's missed by 12% and HISS's by 11%) and by up to 1.3 in ZnO, though changes over 0.2 eV within a host all had the right sign. Ten widths in GaN were within 11% on average, but their order was unreliable.", "cross_sections": "Missed badly. 30 of 44 got a value. The 16 that release under three times their relaxation energy were off by a median factor of 10, and by up to 10⁵. The other 14 were off by a median factor of about 6,000, and by up to 10¹⁰ or more, nearly all too low, as were all 7 at attractive centres.", "barriers": "Missed. The cross-sections' own had a value for only 11, which missed by 0.02 eV on average, or as much as their size. Of the 16 classical barriers on the curves, 8 were under 0.1 eV, and the rest were 0.12 to 2.3 eV. So a high barrier or a small cross-section here doesn't show that the real capture is slow."}, "known_error": "A random sample, of 69 levels of 25 defects, was repeated in HSE06 in a cell about twice as large, at one k-point. In gaps over 2 eV the levels moved by 0.3% of the gap on average, the relaxation energies by 1.5% of their mean and the barriers by 5% of theirs. In narrower gaps those were 1.3%, 7% and 27%, the last mostly in a few cases. Cross-sections typically moved under twofold, but at worst by over 10⁵ (in Ge). By the later, fuller set of those repeats, about one in nine distances between the minima, and one in seven Huang–Rhys factors, moved by 10% or more. Searching 26 crossings in all coordinates changed their barriers by about 20% of their mean, and lowered 5 by over 0.1 eV. In a small cell, VASP's HSE06 repeated 172 sums of the two relaxation energies to 0.3% of their mean in the wider gaps, and to 0.5% in the narrower. In one more it ended in another electronic state, and was 55% higher. A barrier that rests on an extended curve is rough. Searching 61 defects again, with three times the random moves, found a lower state at 7 of their 183 stable charges (4%).", "definitions": "Q is the mass-weighted distance along the straight line from the higher charge's minimum (x = 0) to the lower's (x = 1). A charge's relaxation energy is its energy at the other's structure above its own minimum. Its phonon energy is from the cell's curvature along Q about that minimum, and its Huang–Rhys factor counts the phonons in its relaxation. A barrier on the curves is the least classical energy at which the two states meet, with the carrier at its band's edge. Tunnelling or a crossing off the line can make a real activation energy far lower, and a repulsive centre's field adds to it. Marcus's is (released − λ)²/4λ, for the mean relaxation energy λ, where the two are within twofold. A capture is inverted if it releases more than the final charge's relaxation energy. Light's energies are vertical ones, between the level and that band's edge. They're given where they lie in the gap and both charges keep the carrier on the defect, and don't show that it glows. A width is at half height, for a Gaussian. It takes one vibration along the line for all those in the cell, and so is narrower than they would give wherever soft and stiff ones both take part. A cross-section is for direct capture by many phonons alone, into one final structure, and is the coefficient over √(3kT/m), with the density-of-states mass. It leaves out capture through excited or hydrogen-like states, other vibrations, Auger capture and light, so a real one can be far larger. The carrier is taken to be in its band, though many oxides trap holes by themselves. A host's atom between the sites, with an empty site beside it, has sometimes just swung aside by about 1 Å, with its bonds whole. A small v is a vacancy.", "notes_with_values_in_HSE06_unless_they_name_another_method": ["In this host HSE06 traps a hole with no defect, about 0.11 eV from its band's edge. So a defect binds one only by as much as its level is deeper than that.", "Some of these results are doubtful; see the notes after them."], "band_gap_eV": {"HSE06": 5.72, "DD-r²SCAN": 6.58, "HISS": 6.58, "r²SCAN": 4.59}, "level_above_valence_band_eV": {"HSE06": 1.81, "DD-r²SCAN": 1.97, "HISS": 2.23, "r²SCAN": 0.84}, "distance_between_the_minima_u½Å": {"HSE06": 5.56, "DD-r²SCAN": 5.52, "HISS": 5.56, "r²SCAN": 5.37}, "longest_move_of_an_atom_Å": {"HSE06": 0.95, "DD-r²SCAN": 0.93, "HISS": 0.94, "r²SCAN": 0.9}, "part_of_each_relaxation_energy_from_ions_beyond_the_cell_eV": 0.28, "states": [{"charge": 1, "net_spin_μB": 0, "structure_in_HSE06": "One O lies between the sites, with 1 N at 1.45 Å, 1 Ti at 1.90 Å, 3 Hf at 2.52 to 3.08 Å and 7 O at 2.63 to 3.09 Å. One N lies 0.42 Å from a 3-fold site of O, with 1 O at 1.45 Å, 1 Ti at 1.97 Å and 2 Hf at 2.22 to 2.27 Å. One Ti lies on a 7-fold site of Hf, with 6 O at 1.90 to 2.14 Å and 1 N at 1.97 Å. A 3-fold site of O is empty, 1.05 Å from the O, 2.42 Å from the N and 2.20 Å from the Ti. Only an atom's twelve nearest neighbours are counted, and others may be as near as the last.", "relaxation_energy_eV": {"HSE06": 2.23, "DD-r²SCAN": 2.23, "HISS": 2.5, "r²SCAN": 1.51}, "phonon_energy_meV": {"HSE06": 69, "DD-r²SCAN": 68, "HISS": 74, "r²SCAN": 63}, "Huang_Rhys_factor": {"HSE06": 32.0, "DD-r²SCAN": 32.0, "HISS": 34.0, "r²SCAN": 23.0}}, {"charge": 0, "net_spin_μB": 1, "structure_in_HSE06": "One N lies on a 3-fold site of O, with 1 Ti at 1.95 Å, 2 Hf at 2.16 to 2.22 Å and 5 O at 2.53 to 2.80 Å. One Ti lies on a 7-fold site of Hf, with 6 O at 1.87 to 2.28 Å and 1 N at 1.95 Å. Those two atoms are 1.95 Å apart.", "relaxation_energy_eV": {"HSE06": 3.02, "DD-r²SCAN": 3.21, "HISS": 2.91, "r²SCAN": 3.35}, "phonon_energy_meV": {"HSE06": 37, "DD-r²SCAN": 38, "HISS": 39, "r²SCAN": 36}, "Huang_Rhys_factor": {"HSE06": 78.0, "DD-r²SCAN": 81.0, "HISS": 71.0, "r²SCAN": 89.0}}], "electron_capture": {"reaction": "N_O–Ti_Hf(+1) + e⁻ → N_O–Ti_Hf(0)", "centre": "attractive", "energy_released_eV": {"HSE06": 3.91, "DD-r²SCAN": 4.61, "HISS": 4.35, "r²SCAN": 3.74}, "barrier_rests_on_an_extended_curve_in": "HSE06, DD-r²SCAN, HISS and r²SCAN", "barrier_on_the_curves_eV": {"HSE06": 0.05, "DD-r²SCAN": 0.01, "HISS": 0.07, "r²SCAN": 0.04}, "Marcus's_barrier_eV": {"HSE06": 0.16, "DD-r²SCAN": 0.33, "HISS": 0.25}, "emitted_light_eV": {"HSE06": 0.89, "DD-r²SCAN": 1.4, "HISS": 1.44, "r²SCAN": 0.39}, "no_cross_section": "No usable electron–phonon coupling was obtained."}, "hole_capture": {"reaction": "N_O–Ti_Hf(0) + h⁺ → N_O–Ti_Hf(+1)", "centre": "neutral", "energy_released_eV": {"HSE06": 1.81, "DD-r²SCAN": 1.97, "HISS": 2.23, "r²SCAN": 0.84}, "barrier_on_the_curves_eV": {"DD-r²SCAN": 0.04, "HISS": 0.05}, "Marcus's_barrier_eV": {"HSE06": 0.06, "DD-r²SCAN": 0.05, "HISS": 0.02}, "absorbed_light_that_frees_the_carrier_eV": {"HSE06": 4.83, "DD-r²SCAN": 5.18, "HISS": 5.14, "r²SCAN": 4.2}, "no_cross_section": "No usable electron–phonon coupling was obtained."}, "agreement_between_methods": {"the_level_lies": {"in the gap's lower half": "HSE06, DD-r²SCAN, HISS and r²SCAN"}, "the_lower_barrier_on_the_curves_is": {"the electron's": "HSE06 and r²SCAN", "neither, within 0.05 eV or both too high": "DD-r²SCAN and HISS"}, "the_electron's_capture_is": {"inverted": "HSE06, DD-r²SCAN, HISS and r²SCAN"}, "the_hole's_capture_is": {"not inverted": "HSE06, DD-r²SCAN, HISS and r²SCAN"}, "range_of_λ_among_the_hybrids_as_percent_of_its_mean": 3}, "atoms_in_HSE06": {"orbital_that_takes_the_carrier": "By Löwdin's projections at x = 0.5 and one k-point, which can make like atoms differ, it has 55% on N1 (mostly p) and 23% on O1 (mostly p), and 1% on the half of the atoms that is furthest from the defect.", "bonds_and_near_distances_that_change_most_Å_from_+1_to_0": ["O1–N1 1.446 → 2.639", "Hf4–O1 2.916 → 2.195", "O1–Hf1 2.524 → 2.123", "O3–Ti1 2.057 → 2.281", "O2–Ti1 2.017 → 2.144", "Hf5–O6 2.256 → 2.135"], "columns": "atom | place at x = 0, in Å from the defect's middle | move to x = 1, in Å | moments at x = 0 and 1, in μB | Bader charges likewise", "nearest_atoms": ["N1 | -0.66 -1.02 -0.39 | 0.13 -0.34 -0.12 | 0.00 0.73 | -0.89 -1.17", "Ti1 | 1.21 -0.40 -0.34 | -0.16 0.16 0.03 | 0.00 0.01 | 2.33 2.37", "O1 | -0.46 0.22 0.33 | 0.38 0.86 0.05 | 0.00 0.06 | -0.87 -1.27", "O2 | 1.76 -1.74 1.06 | -0.03 0.02 0.02 | 0.00 0.00 | -1.36 -1.38", "O3 | 2.12 -1.85 -1.49 | 0.02 -0.01 -0.01 | 0.00 0.02 | -1.38 -1.39", "O4 | 2.65 0.76 -1.25 | -0.03 0.02 0.00 | 0.00 0.00 | -1.38 -1.38", "O5 | 0.39 0.37 -2.15 | -0.02 -0.03 0.01 | 0.00 0.01 | -1.33 -1.31", "Hf1 | -1.93 2.26 0.10 | 0.11 0.01 0.03 | 0.00 0.00 | 2.75 2.77", "O6 | 2.02 0.76 1.26 | 0.19 -0.02 0.06 | 0.00 0.00 | -1.39 -1.38", "Hf2 | -1.34 -0.68 -2.48 | -0.02 -0.06 0.01 | 0.00 0.02 | 2.73 2.74", "Hf3 | -1.82 -2.88 0.17 | -0.02 -0.05 -0.01 | 0.00 0.04 | 2.75 2.74", "Hf4 | 0.70 1.88 2.43 | -0.04 -0.06 -0.12 | 0.00 0.00 | 2.75 2.77", "O7 | -1.02 2.83 1.90 | -0.03 0.08 0.09 | 0.00 0.00 | -1.37 -1.36", "O8 | -2.87 -1.87 -1.49 | -0.04 0.00 0.01 | 0.00 0.01 | -1.41 -1.41", "Hf5 | 2.85 -0.75 2.72 | 0.00 0.01 0.00 | 0.00 0.00 | 2.77 2.77"]}, "curves_in_HSE06": {"columns": "x | Q in u½Å | the cell's energy in eV above its own minimum, of N_O–Ti_Hf(+1) | of N_O–Ti_Hf(0). Brackets mark a point that the curve leaves out, as one charge's electrons are changing their state there or before it, and a dash one that wasn't obtained.", "points": ["-0.30 | -1.67 | 2.666 | (5.726)", "-0.24 | -1.33 | 1.451 | (4.440)", "-0.17 | -0.95 | 0.632 | (3.540)", "-0.12 | -0.66 | 0.273 | (3.123)", "0.00 | 0.00 | 0.000 | (2.735)", "0.12 | 0.69 | 0.178 | (2.810)", "0.25 | 1.39 | 0.547 | 2.480", "0.38 | 2.08 | 0.944 | 1.746", "0.50 | 2.78 | 1.286 | 1.137", "0.62 | 3.47 | 1.536 | 0.656", "0.75 | 4.17 | 1.700 | 0.300", "0.88 | 4.86 | 1.819 | 0.077", "1.00 | 5.56 | 1.946 | 0.000", "1.17 | 6.50 | 2.243 | 0.149", "1.34 | 7.45 | 2.775 | 0.609", "1.51 | 8.40 | 3.603 | 1.407", "1.69 | 9.38 | 4.802 | 2.600"]}, "host_crystal": {"primitive_cell_Å": ["5.1136 0.0000 -0.0068", "0.0000 5.1816 0.0000", "-0.8647 0.0000 5.2237"], "supercell_matrix": [[-1, 2, -1], [1, 2, 1], [2, -1, -1]], "nearest_image_Å": 12.4, "means_over_directions_in_r²SCAN": {"optical_permittivity": 4.55, "static_permittivity": 17.6, "mean_longitudinal_optical_phonon_meV": 83}, "masses_of_one_band_and_valley_in_HSE06": {"electron": {"density_of_states": 1.6, "harmonic_mean": 1.3}, "hole": {"density_of_states": 3.1, "harmonic_mean": 2.7}}}, "notes_on_the_results": {"notes_with_values_in_HSE06_unless_they_name_another_method": ["This N_O–Ti_Hf(+1) lies 0.27 eV above the lowest that was found at that charge, and so is metastable. The level between the two charges' lowest states is at 2.08 eV from the valence band's edge.", "N_O–Ti_Hf(+1) is never the lowest charge (a negative U), by at least 0.02 eV: +2 and -1 are equal at 1.92 eV from the valence band's edge, though their lowest states and its own aren't all on one kind of site.", "At the other charge's structure N_O–Ti_Hf(+1) has a lower electronic state than the one whose values are given: by 0.73 eV in HSE06 (net spin 2 μB), 0.96 eV in DD-r²SCAN (net spin 2 μB), 0.98 eV in HISS (net spin 2 μB) and 0.49 eV in r²SCAN (net spin 2 μB).", "N_O–Ti_Hf(0) is never the lowest charge (a negative U), by at least 0.17 eV: +2 and -1 are equal at 1.92 eV from the valence band's edge, though their lowest states and its own aren't all on one kind of site.", "In HSE06, DD-r²SCAN, HISS and r²SCAN the carrier changes its orbital on the defect between the minima. The curves keep to one orbital, so barriers beyond that change are less sure.", "In HSE06, DD-r²SCAN, HISS and r²SCAN an atom moves by over 0.6 Å, so one straight vibration describes the change only roughly."]}, "run_times": ["HSE06 relaxation and search for lower electronic states in our DFT code, 4 runs (144 atoms): 32 to 63 s each on one H100.", "HSE06 in our DFT code: both charges' relaxations, the points of both curves, and the searches for lower electronic states (144 atoms): 403 s on one H100.", "HSE06 relaxation of the perfect supercell, and band edges in the primitive cell, in our DFT code (144 atoms): 19 s on one H200.", "HSE06 electron–phonon couplings with the band edges in our DFT code (144 atoms): 67 s on one H100.", "DD-r²SCAN in our DFT code: both charges' relaxations, the points of both curves, and the searches for lower electronic states (144 atoms): 442 s on one H100.", "DD-r²SCAN relaxation of the perfect supercell, and band edges in the primitive cell, in our DFT code (144 atoms): 17 s on one H200.", "HISS in our DFT code: both charges' relaxations, the points of both curves, and the searches for lower electronic states (144 atoms): 488 s on one H100.", "HISS relaxation of the perfect supercell, and band edges in the primitive cell, in our DFT code (144 atoms): 49 s on one H200.", "r²SCAN in our DFT code: both charges' relaxations, the points of both curves, and the searches for lower electronic states (144 atoms): 1,493 s on 32 vCPUs (Intel Xeon 6975P-C).", "r²SCAN relaxation of the perfect supercell, and band edges in the primitive cell, in our DFT code (144 atoms): 20 s on 32 vCPUs (AMD EPYC)."]}